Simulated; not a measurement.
{"formula": "K3YbAt6", "space_group": "C2", "property": "plasma frequency and Fermi velocity", "method": {"name": "r²SCAN+rVV10", "program": "The DFT code and BoltzTraP2 26.3.1", "known_error": "In our tests on 28 metals, its plasma frequencies missed the measured ones by 13% in the median and were mostly too high, most of all in the magnets Fe and FeSn, at 1.7 and 2.6 times the measured."}, "notes": ["BoltzTraP2 interpolated the bands from 402 irreducible k-points. The sums over the Fermi surface are at 300 K, without spin–orbit coupling. The plasma frequency is Drude's, unscreened. All electrons are taken to have one mean free path λ, which isn't calculated. Correlations that make electrons heavier are left out.", "These are the figures of the magnetic order that is given, and can change much with that order.", "The remaining notes are on the crystal's structure and ground state.", "Nearly all the compounds of At from which the hull is built are copies of like elements' compounds, so a missing competing phase is likelier than usual.", "r²SCAN binds trivalent Yb too weakly, by about 0.6 eV for each Yb atom beyond its usual error, and divalent YbCl₂ by 0.4, in our tests against measurement. It also puts Yb's filled 4f levels too high, which narrows the gap of a compound of divalent Yb or closes it. Spin–orbit coupling, left out unless a result names it, is strong in At. In our r²SCAN tests it raised four astatides' formation energies by 0.2 eV per At atom, lowered KAtF₄'s by as much, and narrowed the astatides' gaps by up to 0.9 eV.", "r²SCAN+rVV10 can give a metal moments that are too large, or that the real one lacks, and can choose the wrong order."], "caution": "Some of these results are doubtful; see the notes after them.", "values": {"plasma_frequency_eV": 0.34, "rms_fermi_velocity_1e5_m_per_s": 0.88, "resistivity_times_mean_free_path_1e-16_ohm_m2": 446, "lowest_plasma_frequency_eV": 0.18, "highest_plasma_frequency_eV": 0.48, "resistivity_times_mean_free_path_along_best_axis_1e-16_ohm_m2": 245, "resistivity_times_mean_free_path_along_worst_axis_1e-16_ohm_m2": null, "spin_polarisation_of_current_percent": 47}, "structure": {"cell": {"a": 8.656, "b": 14.968, "c": 8.013, "beta": 112.89}, "sites": [["K", "2a", 0, 0, 0], ["K", "2a", 0, 0.3371, 0], ["K", "2b", 0, 0.8497, 0.5], ["Yb", "2a", 0, 0.6684, 0], ["At", "4c", 0.2111, 0.6648, 0.7586], ["At", "4c", 0.2436, 0.8144, 0.2466], ["At", "4c", 0.236, 0.5228, 0.2537]], "relaxed_in": "r²SCAN+rVV10", "starting_structure": "a guess, made by putting other elements into a structure that a learned potential had relaxed, and scaling its cell"}, "ground_state": {"method": "r²SCAN+rVV10", "program": "dft", "energy_above_hull_meV_per_atom": 51, "magnetic_order": "ferromagnetic", "kind_of_order_is_decided_in_this_method": false}, "notes_on_the_results": {"notes": ["The plasma frequency is 0.48 eV at 7° from the normal to the ab plane, 0.29 at 7° from a and 0.18 along b, with a root mean square of 0.34.", "The resistivity times λ is 245 × 10⁻¹⁶ Ω m² at 3° from the normal to the ab plane, 540 at 3° from a and 1300 along b, with a harmonic mean of 446. A product of over 999 isn't given as a value, since it is only rough, and the k-mesh's noise can make it far too low.", "The mean plasma frequency is 0.29 eV for the majority spin and 0.18 eV for the minority spin, which add in squares. In these sums the two spins have 0.09 and 0.18 states per eV and atom, with root-mean-square velocities of 1.29 and 0.56 × 10⁵ m/s. With one relaxation time, the current's spin polarisation is 47%, in favour of the majority spin.", "A plasma frequency under 0.2 eV may be mostly the k-mesh's noise.", "The remaining notes are on the crystal's structure and ground state.", "One compound that might be among its lowest competing phases, Yb₆At₁₃ (structure by analogy, space group P-1, with 38 atoms in its primitive cell), went uncalculated, so the energy above the hull may be too low.", "The magnetic order is undecided, since the lowest states are too close to rank with confidence.", "Spin–orbit coupling takes the ground state's density of states at the Fermi level from 0.39 to 0.67 per eV per atom. So large a change may come from a sharp peak, and is then unreliable."]}, "run_times": {"this_property": ["r²SCAN+rVV10 single point with band energies, 5 runs (10 atoms, 6×6×6 k-mesh, spin-polarised): from 8.3 min (bands at 55 k-points) to 18 min (bands at 402 k-points) on 16 vCPUs (Intel Xeon), summing to 61 min.", "BoltzTraP2, band interpolation and Boltzmann transport, 3 runs (10 atoms, 13 bands): from 3 s (402 irreducible k-points) to 5 s (150 irreducible k-points) on 4 vCPUs, summing to 12 s.", "Together these used 16 vCPU-hours."]}}